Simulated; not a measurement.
{"subject": "Segregation of C as an interstitial to the coincidence interface of B20 CoSi(001) with Ti-terminated TiN(111)", "series": ["Guests as interstitials at the coincidence interface of B20 CoSi(001) with Ti-terminated TiN(111), in which the guest changes", "C as an interstitial at the interfaces of CoSi (B20), in which the other material or the faces that meet changes"], "method": "Plane-wave PAW r²SCAN, at a cutoff of 510 eV, with no spin–orbit coupling, zero-point energy or entropy. The periodic cell has 249 sites and one guest for every 1.15 nm² of the interface, 8.8 Å from its images. Its size is fixed, and its second interface, whose atoms are held, is 13.7 Å away across the CoSi. The learned potential PET-MAD proposed forms at the interface from 66 starts. r²SCAN relaxed 6 of those forms, mostly the likeliest to be lowest. The perfect crystal, in a cell of 128 sites, was searched likewise. Throughout, the perfect crystal included, the guest is an added atom. It may prefer another sort of site, which isn't compared here. A guest beside a vacancy wasn't tried, and a large one may lie lower there. Nor was it tried on the sites of the TiN or inside that, where it may lie lower. Relaxations ran to 0.015 eV/Å, looser than the program's default, on 3 k-points with a Gaussian smearing of 0.25 eV. Each energy is a single point on 22 k-points, at a smearing of 0.15 eV, with a search for lower electronic states, extrapolated to no smearing. In those the program solves a few k-points and interpolates to the rest, which isn't its default, and the search's trials take a coarser mesh. The other cells' meshes are about as dense. The other methods are such single points on r²SCAN's lowest structures, scaled to their own volume of CoSi: PBEsol (480 eV, lengths × 1.0007) and RPBE (480 eV, lengths × 1.0174). Neighbours are an element's atoms up to 1.25 times as far as its nearest. A segregation energy is a form's energy less that of the guest's lowest form in the perfect crystal, so a negative one means that the interface binds it. Whether the guest would dissolve or precipitate isn't tested.", "known_errors": "In our tests on 6 cases at interfaces, twice the area moved the lowest segregation energy by 0.04 eV on average (8% of the mean size, and at most 0.11 eV), and the change in the work of separation by 0.07 eV on average (8% of the mean size, and at most 0.18 eV). Harder searches on other potentials found a form over 0.05 eV lower, in the bulk or at the interface, in none of 20 random cases, and on the faces in 4 of 20. None of those tests had a compound wire or SiO2. An added guest in a conducting compound has many forms. ", "lab_check": "Too few measurements could be compared to pass or fail our segregation energies at interfaces. Against the only one, a loosely measured enthalpy at Al's interface with Al₂O₃, r²SCAN bound the guest too weakly, by 57% of the measured size.", "clean_interface": {"method": "r²SCAN", "surface_cells_of_wire_and_partner": [6, 15], "angle_between_their_shortest_lattice_vectors_deg": 0.0, "wire_strain_percent": 0, "partner_principal_strains_percent": [1.5, -2.4], "wire_thickness_A": 13.7, "partner_thickness_A": 9.4, "wire_atoms_in_a_full_layer": 24, "wire_atoms_added_at_the_interface": 0, "wires_outer_layers": [{"atoms": 24, "spacing_from_the_partners_first_layer_A": 2.4}], "pairs_across_the_interface": {"Co-N": {"shortest_A": 3.25}, "Co-Ti": {"shortest_A": 2.31, "within_3.43_A": {"pairs_per_nm2": 25.2, "mean_A": 2.88}}, "Si-N": {"shortest_A": 3.25}, "Si-Ti": {"shortest_A": 2.39, "within_3.25_A": {"pairs_per_nm2": 22.6, "mean_A": 2.79}}}, "work_of_separation_J_m2": 3.92, "work_of_parting_one_layer_within_the_wire_J_m2": 3.14, "doubts": ["Some of these results are doubtful; see the notes after them."], "found_by": "learned potentials' searches over translations and the number of the wire's formula units, with the lowest forms relaxed in r²SCAN. The orientation and termination were chosen, and the interface was kept sharp.", "notes_on_the_results": {"doubts": ["It has an electronic state 0.20 eV a cell below the one in which it was relaxed."]}}, "doubts": ["Some of these results are doubtful; see the notes after them."], "in_the_perfect_crystal": [{"form": "interstitial", "r²SCAN": {"nearest_site_of_the_clean_cell_A": 1.27, "guest_to_neighbours_A": {"Si": [1.73, 1.77], "Co": [1.81, 1.95, 2.01]}, "guest_Voronoi_volume_A3": 7.6, "largest_move_of_the_host_A": 0.48, "guest_Bader_charge_e": -2.06}}, {"form": "interstitial", "r²SCAN": {"nearest_site_of_the_clean_cell_A": 1.78, "guest_to_neighbours_A": {"Co": [1.85, 1.85, 1.85], "Si": [1.91, 1.92, 1.92]}, "guest_Voronoi_volume_A3": 6.7, "largest_move_of_the_host_A": 0.17, "guest_Bader_charge_e": -2.16, "above_the_lowest_eV": 0.07}}], "at_the_interface": [{"form": "interstitial, 0.3 Å from the plane", "such_places_per_nm2": 0.87, "r²SCAN": {"nearest_site_of_the_clean_cell_A": 1.61, "guest_to_neighbours_A": {"Co": [1.83, 1.93], "Ti": [2.01, 2.11, 2.26], "Si": [2.04]}, "guest_Voronoi_volume_A3": 8.6, "largest_move_of_the_host_A": 0.23, "guest_Bader_charge_e": -1.78, "segregation_energy_eV": -4.05}}, {"form": "interstitial, 0.4 Å from the plane", "such_places_per_nm2": 0.87, "r²SCAN": {"nearest_site_of_the_clean_cell_A": 1.29, "guest_to_neighbours_A": {"Si": [1.87, 1.89], "Ti": [2.11, 2.28, 2.38], "Co": [2.17, 2.19]}, "guest_Voronoi_volume_A3": 9.0, "largest_move_of_the_host_A": 0.59, "guest_Bader_charge_e": -2.35, "segregation_energy_eV": -3.63}}, {"form": "interstitial, 0.2 Å from the plane", "such_places_per_nm2": 0.87, "r²SCAN": {"nearest_site_of_the_clean_cell_A": 1.83, "guest_to_neighbours_A": {"Co": [1.86, 1.9], "Si": [1.92], "Ti": [2.04, 2.08, 2.1]}, "guest_Voronoi_volume_A3": 8.0, "largest_move_of_the_host_A": 0.18, "guest_Bader_charge_e": -1.89, "segregation_energy_eV": -3.62}}, {"form": "interstitial, 0.4 Å from the plane", "such_places_per_nm2": 0.87, "r²SCAN": {"nearest_site_of_the_clean_cell_A": 1.6, "guest_to_neighbours_A": {"Si": [1.89, 2.01], "Co": [2.12, 2.21], "Ti": [2.15, 2.16, 2.22]}, "guest_Voronoi_volume_A3": 8.7, "largest_move_of_the_host_A": 0.3, "guest_Bader_charge_e": -2.14, "segregation_energy_eV": -3.6}}, {"form": "interstitial, 0.5 Å from the plane", "such_places_per_nm2": 0.87, "r²SCAN": {"nearest_site_of_the_clean_cell_A": 1.41, "guest_to_neighbours_A": {"Si": [1.83, 1.97], "Co": [2.09, 2.14], "Ti": [2.14, 2.22, 2.32]}, "guest_Voronoi_volume_A3": 8.6, "largest_move_of_the_host_A": 0.42, "guest_Bader_charge_e": -2.24, "segregation_energy_eV": -3.42}}, {"form": "interstitial, 0.2 Å from the plane", "such_places_per_nm2": 0.87, "r²SCAN": {"nearest_site_of_the_clean_cell_A": 1.67, "guest_to_neighbours_A": {"Co": [1.87, 2.01], "Si": [1.89], "Ti": [2.08, 2.11, 2.33]}, "guest_Voronoi_volume_A3": 8.9, "largest_move_of_the_host_A": 0.28, "guest_Bader_charge_e": -1.81, "segregation_energy_eV": -3.35}}], "lowest_form": {"segregation_energy_eV": {"r²SCAN": -4.05, "PBEsol": -4.03, "RPBE": -3.65}, "agreement": "The methods agree on the sign. In r²SCAN, PBEsol and RPBE the interface binds the guest. They span 0.40 eV, or 10% of the largest."}, "cohesion": {"method": "The cell is parted between its two materials by 13 Å of vacuum, with a dipole correction, and relaxed. The change in the work of separation is the guest's energy on the faces less that in its lowest form at the interface (Rice and Wang's measure), so a positive one strengthens it and a negative one embrittles it. This is ideal brittle parting, with no plasticity, and it matters only as far as the guest gathers there. r²SCAN relaxed 4 of the potential's forms on the faces. The two materials stay joined at the cell's second interface.", "lab_check": "This sort missed its lab check, of the sign of a guest's effect on adhesion. With the guest in the lowest form that counted on either face, r²SCAN (in some cases r²SCAN+rVV10) had the right sign in 12 of 13 cases where it lowers a measured adhesion, and in 6 of 11 where it raises one (3 of 11 before we found values on oxides' faces unsound, and stopped counting them). With the guest kept on the wire's face those were 9 of 13 and 9 of 11. Most of the measurements are loose, and a bare face can be far more reactive than a real one.", "doubts": ["Some of these results are doubtful; see the notes after them."], "with_the_guest_on_the_face_of_the_wire": {"form": "added, in the outermost plane of the face of CoSi", "r²SCAN": {"guest_to_neighbours_A": {"Si": [1.77, 1.8], "Co": [1.96, 2.01, 2.18]}, "largest_move_of_the_host_A": 0.61, "guest_Bader_charge_e": -2.16, "change_in_work_function_eV": -0.11, "segregation_energy_eV": -2.77}, "change_in_work_of_separation_eV_per_guest": {"r²SCAN": 1.28, "PBEsol": 1.36, "RPBE": 1.16}, "at_this_coverage": {"r²SCAN": {"J_m2": 0.18, "percent_of_the_clean_work": 4.5}}, "agreement": "The methods agree on the sign. In r²SCAN, PBEsol and RPBE it raises the work of this parting, which isn't the easiest. They span 0.20 eV, or 15% of the largest."}, "with_the_guest_on_the_face_of_the_other_material": {"form": "added, 1.2 Å beyond the outermost plane of the face of TiN", "r²SCAN": {"guest_to_neighbours_A": {"Ti": [1.98, 1.98, 1.98]}, "largest_move_of_the_host_A": 0.12, "guest_Bader_charge_e": -1.56, "change_in_work_function_eV": 0.14, "segregation_energy_eV": -4.46}, "change_in_work_of_separation_eV_per_guest": {"r²SCAN": -0.41, "PBEsol": -0.14, "RPBE": -0.43}, "at_this_coverage": {"r²SCAN": {"J_m2": -0.06, "percent_of_the_clean_work": -1.5}}, "agreement": "The methods agree on the sign. In r²SCAN, PBEsol and RPBE it lowers the work of separation of the interface. They span 0.29 eV, or 67% of the largest."}, "notes_on_the_results": {"doubts": ["In r²SCAN, PBEsol and RPBE, on the faces, the cell without the guest is magnetic, and the guest can change its moments.", "The clean CoSi parts more easily within itself, so this isn't where the joint would break, and its own atoms may also gain by staying on the other face."]}}, "structure": {"about": "The lowest form at the interface, relaxed in r²SCAN, in Å, from the guest outwards. The interface is normal to z.", "cell": [[8.764, 0.0, 0.0], [-4.382, 13.147, 0.0], [-0.73, 0.115, 23.059]], "atoms": "C 0.00 0.00 0.00; Co -1.30 0.95 -0.87; Co 0.22 -1.18 -1.51; Ti 1.20 -0.96 1.30; Si 1.05 1.11 -1.36; Ti -0.23 1.65 1.30; Ti -1.57 -0.94 1.32; Si -2.28 -1.16 -0.98; Si 2.47 -1.16 -0.90; N 1.23 0.75 2.49; N -1.71 0.79 2.43; N -0.21 -1.94 2.43; Ti 2.69 1.67 1.36; Co 3.28 0.97 -0.79; Co -1.28 -3.21 -0.79; Co 0.14 3.22 -1.50; Si 1.04 -3.30 -1.12; Ti -0.25 -0.15 3.66; Co -2.09 -0.20 -3.02; Co 2.27 -0.15 -2.94; Si -1.21 1.97 -2.94; Si 0.15 -0.23 -3.74; Ti -3.18 1.68 1.18; Si -2.06 3.15 -0.74; Si -3.42 1.10 -1.60; Ti -0.23 -3.71 1.31; Si -1.16 -2.39 -2.99; Si 2.39 3.23 -0.73; N 2.71 -1.89 2.42; N -0.25 3.40 2.47; N -3.15 -1.91 2.34; Co 1.03 2.02 -3.78; Ti 4.15 -1.03 1.16; Ti 2.71 -0.16 3.62; Ti 1.20 4.26 1.29; Ti 1.21 2.51 3.69; Co 1.04 -2.36 -3.84; Ti 2.64 -3.67 1.34; Ti -1.71 2.49 3.67; Ti 1.22 -2.77 3.67; Co 3.38 -3.26 -0.81; Si 3.18 1.97 -2.95; Ti -3.17 -0.16 3.58; Ti -1.71 4.30 1.43; Ti -1.71 -2.78 3.61; Co 4.47 -1.12 -1.84; Ti -3.14 -3.66 1.18; N 2.68 3.41 2.51; Si 3.15 -2.43 -3.04; N 1.22 -1.01 4.88; N -0.25 1.61 4.92; N -3.18 3.36 2.49; N -4.61 0.74 2.41; N -1.72 -1.02 4.87; Co -1.14 1.10 -5.09; N 1.21 -4.58 2.47; N -1.71 -4.53 2.45; Co -2.09 4.22 -2.81; Co -3.35 2.04 -3.83; Si 0.17 4.17 -3.65; Co 2.31 4.21 -2.83; Co -1.13 5.43 -0.65; Co -4.27 3.24 -1.56; Co -3.32 -2.38 -3.89; Si -2.00 -1.06 -5.19; Co 0.13 -5.49 -1.40; Si 1.00 5.51 -1.33; Si 2.36 -1.05 -5.17; Co -2.03 -4.57 -2.92; Co 2.29 -4.53 -2.83; N 2.67 1.61 4.92; Si -2.15 -5.37 -0.79; Si 0.18 -4.60 -3.67; Si 4.55 -0.21 -3.86; Si 2.45 -5.41 -0.71; N -3.17 1.60 4.90; N -0.25 -3.65 4.88; Co 0.13 -1.10 -6.03; Si 1.00 1.14 -5.94; Co 3.22 1.12 -5.10; Ti 4.17 -2.78 3.60; Co -1.12 -3.30 -5.11; Ti 1.22 0.73 6.15; Ti -0.22 5.13 3.69; Ti -4.64 4.21 1.28; Ti -4.62 2.48 3.67; Si -2.01 3.35 -5.09; Ti -0.26 -1.89 6.13; Ti -1.73 0.72 6.15; N 4.15 -1.02 4.86; Si -3.38 5.43 -1.14; Si 5.39 -3.25 -1.64; Si 2.36 3.35 -5.08; Ti -0.23 -5.41 3.69; N 4.15 -4.53 2.40; N 1.21 6.00 2.45; Ti 1.21 -6.36 1.27; N 1.21 4.23 4.96; N 2.69 -3.65 4.88; Ti -1.67 -6.34 1.42; N -1.70 4.23 4.95; N -1.70 6.03 2.50; Co 0.12 3.29 -5.95; Si 1.00 -3.24 -5.97; N -3.16 -3.65 4.88; Co 3.23 -3.30 -5.12; Ti 2.66 -1.91 6.09; Si -3.38 1.15 -5.96; Si -4.21 4.19 -3.67; Ti 2.68 -5.41 3.66; Si -1.22 6.34 -2.88; Ti -0.25 3.37 6.22; Ti -3.18 5.12 3.72; Ti -3.15 -1.91 6.13; Co 4.50 -5.50 -1.65; N -0.26 -0.19 7.31; Si 4.55 -4.61 -3.77; Co 1.07 6.40 -3.77; Co -1.14 5.48 -5.02; Ti 2.65 3.36 6.21; Co -2.05 -0.18 -7.31; Ti 4.13 -6.27 1.23; Co 4.51 -1.10 -6.04; Si -1.17 1.96 -7.32; Co 2.33 -0.18 -7.30; Ti 1.23 -4.53 6.14; Ti -3.17 3.35 6.20; Si -2.00 -5.43 -5.12; Ti -4.64 0.74 6.15; N 2.65 -0.15 7.33; Si 2.36 -5.43 -5.11; Ti -1.72 -4.54 6.15; Si -1.17 -2.42 -7.37; N 1.23 -2.75 7.30; Co -5.61 5.52 -0.65; N 1.21 2.47 7.40; N -4.61 5.95 2.51; N -4.63 4.22 4.94; N -1.73 2.46 7.41; N -3.19 -0.19 7.35; Co -4.26 3.30 -5.96; N -1.73 -2.79 7.36; N 1.21 -6.28 4.93; Co 0.14 -5.47 -5.98; Si 1.00 5.52 -5.89; Co -3.33 6.42 -3.75; Si 0.20 -0.24 -8.17; N -1.72 -6.29 4.94; Si 3.21 1.96 -7.31; Si 3.20 -2.42 -7.38; Co 1.06 1.99 -8.16; Ti 5.59 -5.40 3.67; Ti -0.26 1.54 8.47; Co -2.05 4.21 -7.23; Co 1.07 -2.37 -8.24; Co 2.33 4.21 -7.22; Ti 1.20 -1.00 8.53; Ti 4.13 -4.53 6.15; Si 5.38 -3.24 -5.99; Ti 1.22 5.97 6.23; Ti -1.72 5.97 6.16; Si -3.37 5.53 -5.89; Ti -6.10 5.10 3.69; Ti -1.72 -1.06 8.54; Co -2.05 -4.56 -7.27; N 4.13 -2.82 7.31; Co 2.34 -4.56 -7.27; Si -5.54 6.36 -2.86; N 4.15 -6.29 4.93; N -0.26 5.08 7.43; Co -3.31 2.01 -8.17; N -4.65 2.42 7.39; Si 0.19 4.15 -8.08; Ti -0.22 -3.59 8.39; N -0.26 -5.40 7.37; Ti 2.66 1.55 8.64; Co -3.32 -2.37 -8.24; Co -5.52 5.49 -5.03; Ti -3.21 1.51 8.56; Co 4.51 -5.48 -5.98; Si 0.20 -4.60 -8.13; Si 4.58 -0.24 -8.18; Ti 4.11 -1.09 8.38; N 2.66 -5.36 7.35; N -3.15 5.15 7.40; Co -1.11 1.09 -9.47; Ti 2.67 -3.57 8.55; Ti -1.74 4.19 8.58; Ti 1.20 4.24 8.67; Si -1.18 6.35 -7.29; Ti -4.64 6.00 6.20; Ti -3.18 -3.66 8.57; Si -1.98 -1.06 -9.60; Si 2.41 -1.07 -9.60; Si -4.17 4.16 -8.07; Co 3.29 1.08 -9.46; Co -1.09 -3.30 -9.49; Si 2.40 3.32 -9.41; Si -1.98 3.33 -9.50; Co 1.06 6.41 -8.13; Si 4.56 -4.61 -8.15; Si 1.04 1.14 -10.32; Ti -4.58 4.20 8.44; Co 0.17 -1.10 -10.42; Si -0.47 -0.01 10.55; Co 3.27 -3.31 -9.51; Ti 1.22 -6.23 8.51; Co 0.29 -2.31 10.46; N 5.59 -5.41 7.41; Co 0.14 3.26 -10.30; Ti -1.70 -6.26 8.64; Co 0.43 2.26 10.59; Co -3.30 6.41 -8.14; N -6.09 5.12 7.46; Si -3.32 1.16 -10.34; Co -1.11 5.47 -9.40; Si 1.07 -3.25 -10.39; Si -2.00 -5.43 -9.49; Si -5.56 6.35 -7.27; Si 3.90 0.12 10.53; Si 2.41 -5.44 -9.58; Ti 4.09 -6.26 8.48; Si 2.53 -2.19 10.93; Co 4.53 -1.09 -10.47; Co 1.67 0.01 11.34; Si -1.83 2.16 11.12; Si -1.86 -2.30 11.13; Si -0.63 -4.57 10.60; Co -4.03 2.34 10.59; Co -4.22 3.30 -10.26; Si -0.45 4.37 10.73; Co -2.70 0.01 11.32; Si 1.00 5.53 -10.22; Co 0.19 -5.47 -10.33; Co 4.77 -2.20 10.45; Si 2.54 2.15 11.34; Si -3.31 5.51 -10.25; Si 3.94 -4.52 10.53; Si 5.39 -3.23 -10.39; Co -5.48 5.48 -9.37; Co 1.65 -4.43 11.22; Co 2.34 4.22 -11.44; Co 0.50 6.47 10.62; Co -2.71 4.37 11.41; Co -2.76 -4.44 11.45; Co 4.51 -5.52 -10.42; Si -5.08 4.37 10.76; Si -1.84 6.48 10.91; Co -4.15 6.43 10.61; Si -6.24 6.45 11.44"}, "notes_on_the_results": {"doubts": ["r²SCAN gives CoSi moments here that are probably that functional's error, and which have moved its values at such interfaces by up to about 30%. So the other methods are the better guide.", "In r²SCAN, at the interface, the cell without the guest is magnetic, which may be an artefact."]}, "run_times": ["relaxations with the learned potential PET-MAD, which propose the guest's sites, 3 runs (128 to 249 atoms): 188 to 604 s each on 16 vCPUs (AMD EPYC, Intel Xeon).", "r²SCAN relaxation, 6 runs (128 to 129 atoms): 131 to 283 s each on 8 vCPUs (AMD EPYC, Intel Xeon).", "r²SCAN single point, with a search for lower electronic states, in the DFT code, 11 runs (128 to 250 atoms): 32 to 314 s each on one H200.", "r²SCAN single point, with a search for lower electronic states, in the DFT code, 2 runs (129 atoms): 506 to 542 s each on 16 vCPUs (AMD EPYC).", "PBEsol stresses of the perfect crystal, for its lattice, in the DFT code (8 atoms): 11 s on 16 vCPUs (AMD EPYC).", "PBEsol single point, with a search for lower electronic states, in the DFT code (129 atoms): 304 s on 16 vCPUs (AMD EPYC).", "PBEsol single point, with a search for lower electronic states, in the DFT code, 6 runs (128 to 250 atoms): 21 to 97 s each on one H200.", "RPBE stresses of the perfect crystal, for its lattice, in the DFT code (8 atoms): 11 s on 16 vCPUs (AMD EPYC).", "RPBE single point, with a search for lower electronic states, in the DFT code (129 atoms): 255 s on 16 vCPUs (AMD EPYC).", "RPBE single point, with a search for lower electronic states, in the DFT code (128 atoms): 24 s on one H100.", "r²SCAN relaxation, 9 runs (249 to 250 atoms): 14 to 69 s each on one H200.", "r²SCAN relaxation, 7 runs (249 to 250 atoms): 305 to 565 s each on 16 vCPUs (AMD EPYC, Intel Xeon).", "RPBE single point, with a search for lower electronic states, in the DFT code, 5 runs (249 to 250 atoms): 40 to 92 s each on one H200."]}